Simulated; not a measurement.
{"formula": "SrPt(PO4)2", "space_group": "C2/c", "property": "large polarons", "method": {"name": "r²SCAN, by Fröhlich's model and Feynman's solution of it, from the band masses, the Born charges and the vibrations at Γ", "program": "dft", "known_error": "In our tests on six simple semiconductors and halides, the electrons' coupling lay within 20% of the value that follows from measurements in five (listed by Devreese, arXiv:cond-mat/0004497) and was half of it in CuCl (whose measured phonon we took from memory), and holes, edges of d or f bands and compounds of Pb, Bi or Po weren't tested."}, "notes": ["Spin–orbit coupling is left out. Where an edge is made of the levels of Pt, other than s levels, it can change that carrier's mass severalfold, and the other values change with the mass.", "Masses are in electron masses, at the polar phonons' energy from each band edge, and α is the Fröhlich coupling. The model leaves out short-range forces, which can trap a carrier whatever its α.", "Here k is in the reciprocal vectors of the cell that is given.", "The remaining notes are on the crystal's structure and ground state.", "In our tests on compounds of Rh, Ir, Pd, Pt or Au with oxygen or a halogen, the gap in r²SCAN was typically 30 to 50% narrower than HSE06's, which may itself be too wide."], "structure": {"cell": {"a": 16.495, "b": 5.166, "c": 7.994, "beta": 115.53}, "sites": [["Sr", "4e", 0, 0.6855, 0.25], ["Pt", "4c", 0.25, 0.25, 0], ["P", "8f", 0.1463, 0.2407, 0.2633], ["O", "8f", 0.0545, 0.2783, 0.1058], ["O", "8f", 0.1429, 0.0224, 0.8594], ["O", "8f", 0.1594, 0.4621, 0.4072], ["O", "8f", 0.2289, 0.2368, 0.2246]], "relaxed_in": "r²SCAN", "starting_structure": "a guess, made by putting other elements into another crystal's structure, and relaxing or resizing it with learned potentials"}, "values": {"electron_frohlich_coupling": null, "electron_polaron_binding_meV": null, "electron_polaron_mass_m_e": null, "hole_frohlich_coupling": 5.76, "hole_polaron_binding_meV": null, "hole_polaron_mass_m_e": null, "mean_longitudinal_polar_phonon_meV": 57}, "ground_state": {"method": "r²SCAN", "program": "dft", "energy_above_hull_meV_per_atom": 0, "magnetic_order": "none"}, "notes_on_the_results": {"notes": ["ε∞ is 3.55 and ε₀ is 7.68, and 1/ε∞ − 1/ε₀, as a mean over directions, is 0.151. The longitudinal polar modes that screen most lie between 15 and 144 meV. One mean stands for them only roughly.", "Electrons, at the zone-boundary point k = (0.5, 0.5, −0.5): the conductivity mass is 2.5, and α uses ⟨√m⟩² = 3.5. Summed over the polar modes, α is 4.79, and with a mean phonon of 56 meV the length √(ħ/2mω) is 4.4 Å. The polaron is bound by 288 meV, and its mass is 19. With the band's anisotropy, the coupling adds to the polaron's mass, to first order, as α = 7.77 would in a round band. By direction and band, the masses run from about 0.94 to 18 or more, so one mass stands for them only roughly. The polaron's mass is unsure, since at so strong a coupling it rises steeply with any error in α, and the carrier may trap itself. None of these numbers for the electrons counts as a value, since in some directions their band turns back short of the energy at which its mass is fitted, so that the fitted masses jump from one direction to the next.", "Holes, at Γ: the conductivity mass is 3.9, and α uses ⟨√m⟩² = 5.2. Summed over the polar modes, α is 5.76, and with a mean phonon of 56 meV the length √(ħ/2mω) is 3.6 Å. The polaron is bound by 356 meV, and its mass is 57. With the band's anisotropy, the coupling adds to the polaron's mass, to first order, as α = 7.93 would in a round band. By direction and band, the masses run from about 2.1 to 100 or more, so one mass stands for them only roughly. The polaron's binding and mass count as no value, since so strongly coupled a carrier may well trap itself and hop, which a large polaron's model doesn't describe. Many carriers would lie further from the edge than the band was followed, so the conductivity mass and the polaron's mass are rough.", "Each band within 0.12 eV of an edge is calculated out to 0.4 Å⁻¹ from it, and interpolated smoothly between the calculated directions. The conductivity mass is from the carriers' mean squared speed in those bands, by Boltzmann's weights. Their kT is set to two fifths of the phonons' energy, so that a parabolic band's current would be carried at that energy.", "For the coupling and the range of masses, a band is taken as a parabola in each direction, which understates α and the polaron's mass where it flattens further out. Where it doesn't reach the phonons' energy, the parabola is fitted where it comes nearest to that, and is rough. In the coupling, a split-off band counts by its Boltzmann factor at 300 K, or is left out if it's over 0.04 eV away and flat in some direction. A polaron's mass is the conductivity mass times the factor that Feynman's whole solution gives for the ellipsoid that best fits its band."]}, "run_times": {"this_property": ["r²SCAN DFPT Γ-point phonons, permittivity and Born charges with their ground state (24 atoms, 48 k-points, further k-points of its own for the field's response): 67 s on 16 vCPUs (AMD EPYC).", "r²SCAN single point with band energies, 2 runs (24 atoms, 36 k-points): 16 s (bands at 189 k-points) and 19 s (bands at 105 k-points) on 16 vCPUs (AMD EPYC).", "r²SCAN single point with band energies (24 atoms, 36 k-points, bands at 11 k-points): 15 s on 4 vCPUs (AMD EPYC).", "Together these used 28 vCPU-minutes."]}}